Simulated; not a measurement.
{"formula": "Ca2Ag5Zn2Al", "space_group": "P4/mbm", "property": "electric field gradients and quadrupole couplings", "method": {"name": "r²SCAN", "program": "dft", "known_error": "In our tests on 74 crystals, 83 quadrupole couplings of various elements lay typically 10% from the measured ones, and within 25% four times in five, though small ones can be far off."}, "notes": ["The gradients are for atoms at rest. Vzz is the tensor's principal value of largest size. A coupling is the size of eQVzz/h, for the isotope's tabulated quadrupole moment Q (Stone, IAEA, INDC(NDS)-0833, 2021). A site's number counts its element's sites in the structure's order."], "caution": "Some of these results are doubtful; see the notes after them.", "values": {"sites": {"Ca": {"Vzz_1e21_V_per_m2": -1.59, "asymmetry": 0.17, "isotope": "43Ca", "quadrupole_coupling_size_MHz": 1.57, "highest_NQR_line_MHz": 0.336}, "Ag1": {"Vzz_1e21_V_per_m2": 4.61, "asymmetry": 0.54}, "Ag2": {"Vzz_1e21_V_per_m2": 3.13, "asymmetry": 0.57}, "Zn": {"Vzz_1e21_V_per_m2": -1.67, "asymmetry": 0.8, "isotope": "67Zn", "quadrupole_coupling_size_MHz": 4.94, "highest_NQR_line_MHz": 1.35}, "Al": {"Vzz_1e21_V_per_m2": 0.29, "asymmetry": 0.0, "Vzz_axis": "along c", "isotope": "27Al", "quadrupole_coupling_size_MHz": 1.04, "highest_NQR_line_MHz": 0.313}}}, "structure": {"cell": {"a": 10.104, "c": 3.826}, "sites": [["Ca", "4g", 0.1776, 0.6776, 0], ["Ag", "2c", 0, 0.5, 0.5], ["Ag", "8j", 0.0581, 0.1979, 0.5], ["Zn", "4g", 0.3791, 0.8791, 0], ["Al", "2a", 0, 0, 0]], "relaxed_in": "r²SCAN", "starting_structure": "a calculated one from the Alexandria database"}, "ground_state": {"method": "r²SCAN", "program": "dft", "energy_above_hull_meV_per_atom": 93, "magnetic_order": "none"}, "notes_on_the_results": {"notes": ["At Al, a coarser mesh of k-points changes the gradient by 17%.", "By Löwdin's projections, Al's p orbital along the axis of Vzz holds 0.82 electrons, and the two across it 0.95 each on average. These counts move charge from anions to cations, so they compare only between sites with like neighbours, and to about 0.03 electron. In our tests an imbalance of under 0.2 electron followed the gradient poorly.", "At Ca, Ag1, Ag2 and Zn, a coarser mesh of k-points may change the gradient by up to a quarter, or by 0.04 × 10²¹ V/m² where it is small.", "Where the asymmetry is near 1, Vzz's sign and axis say little."]}, "run_times": {"this_property": ["r²SCAN single point with electric field gradients, 2 runs (20 atoms): 12 s (224 k-points) and 26 s (500 k-points) on 16 vCPUs (Intel Xeon).", "r²SCAN single point (20 atoms, 224 k-points): 19 s on 16 vCPUs (Intel Xeon).", "Together these used 15 vCPU-minutes."]}}